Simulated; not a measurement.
{"material": "amorphous NbTaO₅ on Si", "family": "amorphous insulators on silicon, germanium and other cubic channels", "design": {"channel": "Si", "host": "Nb", "guest": "Ta", "share": 0.5, "nitrogen": 0}, "what": "one cell of amorphous NbTaO₅", "formula": "Nb14Ta14O70", "method": "Quenched from the melt with the learned potential PET-MAD, which also gave the vibrations, and relaxed with its cell in r²SCAN (our DFT code). The gap with vibrations is from one snapshot, so its difference from the gap at rest is noisy. A gap is at Γ. It passes over one filled level for every 20 anions, and up to as many empty ones that are spread over fewer than ten atoms. The number of empty levels that are passed over is 1 in r²SCAN, 0 in HSE06, and in dielectric-dependent PBE0 0 at rest and 1 in the snapshot. So those four gaps may not all end on the same level. With no empty level passed over in each, and the same filled ones, the gaps would be 3.57, 4.61, 5.54 and 4.89 eV. Our DFT code is version 0.2.0, and VASP is version 6.6.1, in our patched build r10. PET-MAD gives forces in two ways, as the gradient of its energy and by a quicker direct prediction, which needn't agree with it. This cell was quenched with the gradient, and the glasses in the method's own check against measurements with the direct forces. The optical permittivity is from r²SCAN in VASP.", "check_against_measurements": {"summary": "This method failed its check, against internal photoemission from one group on 12 channels and photoemission from seven groups on silicon. Between channels, a change in the insulator's conduction edge over the channel's valence edge was 0.68 eV off (root mean square), where 0.5 was allowed and predicting no change gives 0.70. A change of insulator was 0.69 eV off for electrons, against 0.64, and 0.87 for holes, against 0.92. Without silica, both were about twice as far off as predicting no change. Against internal photoemission, the conduction edges of insulators other than silica lay 0.5 eV too low on silicon, on average, and 0.5 eV too high on germanium. Barriers for holes were 0.7 eV too high on average, and Al₂O₃'s and HfO₂'s on silicon 0.9 to 2.3 eV too high. Nine of the alloy channels weren't compared, SiGe among them. The channel's gap, which the barrier for electrons subtracts, is unchecked, as are the density, the permittivity and the bonds.", "properties": {}}, "caveats": ["By our own rule, a cell is partly crystallised if its cations' strongest Bragg peak is over half a perfect crystal's. Glassy ones have 0.15 to 0.4 of it, and some lie between.", "The hybrid's gaps of these glasses can miss those of real films by about 2 eV either way. Silica's is 9.9 eV against a measured 8.9 (Afanas'ev and Stesmans, 2000)."], "quench_ps": 13.8, "partly_crystallised": false, "density_g_cm3": 4.991, "optical_permittivity_zz": 3.734, "gap_ev": {"r2scan": 3.807, "hse06": 4.606, "dielectric_dependent_pbe0": 5.536, "dielectric_dependent_pbe0_with_vibrations": null}, "cations": {"Nb": {"anions_around": 5.143, "median_bond_angstrom": 1.926}, "Ta": {"anions_around": 5.5, "median_bond_angstrom": 1.948}}, "largest_force_left_ev_angstrom": 0.02, "structure_from_learned_potential": {"lattice_angstrom": [[11.821, 0.0, 0.0], [0.0, 11.821, 0.0], [0.0, 0.0, 11.821]], "sites_fractional": [["O", 0.3075, 0.628, 0.2417], ["Nb", 0.5651, 0.3647, 0.1166], ["Ta", 0.9086, 0.186, 0.8048], ["Nb", 0.9144, 0.6405, 0.3873], ["O", 0.5453, 0.867, 0.7147], ["O", 0.3019, 0.1067, 0.0054], ["O", 0.1795, 0.551, 0.016], ["Nb", 0.1772, 0.0166, 0.0665], ["Nb", 0.2692, 0.808, 0.9343], ["O", 0.4485, 0.3334, 0.4245], ["O", 0.8163, 0.3057, 0.4599], ["O", 0.9995, 0.7123, 0.8447], ["Ta", 0.5792, 0.9278, 0.1929], ["Ta", 0.632, 0.461, 0.7006], ["O", 0.0431, 0.9948, 0.435], ["O", 0.8628, 0.2375, 0.6519], ["O", 0.1429, 0.9154, 0.9308], ["O", 0.2762, 0.3366, 0.612], ["Ta", 0.6113, 0.2105, 0.777], ["O", 0.416, 0.9259, 0.251], ["Ta", 0.1519, 0.3321, 0.7184], ["Nb", 0.6731, 0.782, 0.7125], ["O", 0.5247, 0.76, 0.2009], ["O", 0.6639, 0.8169, 0.8791], ["O", 0.2657, 0.8682, 0.0962], ["O", 0.6074, 0.3893, 0.8313], ["O", 0.1792, 0.0364, 0.2299], ["O", 0.3792, 0.8817, 0.8551], ["O", 0.4356, 0.2935, 0.1993], ["Ta", 0.8907, 0.3876, 0.5702], ["O", 0.9568, 0.2696, 0.93], ["O", 0.6223, 0.1762, 0.4317], ["Ta", 0.8752, 0.8466, 0.1231], ["O", 0.0596, 0.8904, 0.687], ["O", 0.5151, 0.9217, 0.0406], ["O", 0.3913, 0.5245, 0.869], ["Nb", 0.5419, 0.9173, 0.8819], ["O", 0.2066, 0.693, 0.8547], ["O", 0.1652, 0.7273, 0.5166], ["O", 0.3176, 0.3642, 0.0217], ["O", 0.6418, 0.6269, 0.7157], ["Ta", 0.5092, 0.2077, 0.3105], ["O", 0.4838, 0.5006, 0.1015], ["O", 0.5246, 0.2629, 0.0002], ["O", 0.8772, 0.692, 0.1325], ["Nb", 0.357, 0.9601, 0.4084], ["O", 0.7818, 0.7205, 0.3634], ["O", 0.2337, 0.9457, 0.5187], ["Nb", 0.7371, 0.1676, 0.5324], ["O", 0.7541, 0.2166, 0.847], ["O", 0.9459, 0.5382, 0.9805], ["O", 0.8984, 0.8742, 0.9704], ["O", 0.0461, 0.3722, 0.5891], ["O", 0.0723, 0.6398, 0.3254], ["O", 0.9318, 0.3762, 0.1395], ["O", 0.3915, 0.1156, 0.3772], ["O", 0.7153, 0.4639, 0.085], ["O", 0.9694, 0.1558, 0.2469], ["Nb", 0.0766, 0.5808, 0.9], ["O", 0.0298, 0.9163, 0.1433], ["O", 0.7926, 0.4567, 0.6777], ["O", 0.6316, 0.3066, 0.6357], ["O", 0.6569, 0.91, 0.3399], ["O", 0.5647, 0.0855, 0.2168], ["Ta", 0.9577, 0.8669, 0.8199], ["Ta", 0.2187, 0.6571, 0.3784], ["Ta", 0.7823, 0.8763, 0.4269], ["O", 0.0642, 0.1184, 0.0433], ["O", 0.8079, 0.0327, 0.4849], ["Nb", 0.0937, 0.8715, 0.5367], ["O", 0.6358, 0.3105, 0.2455], ["O", 0.8323, 0.8295, 0.7404], ["Nb", 0.3709, 0.7705, 0.1907], ["O", 0.4502, 0.2224, 0.7998], ["Nb", 0.8567, 0.5146, 0.1183], ["O", 0.7141, 0.8186, 0.5586], ["Nb", 0.9353, 0.2222, 0.0896], ["O", 0.2898, 0.5326, 0.4549], ["O", 0.9505, 0.7963, 0.4698], ["Ta", 0.3481, 0.5265, 0.0092], ["O", 0.4919, 0.4858, 0.6121], ["O", 0.4665, 0.9122, 0.4879], ["O", 0.8697, 0.5324, 0.2793], ["O", 0.362, 0.6996, 0.0324], ["O", 0.6639, 0.1059, 0.6612], ["O", 0.0611, 0.2077, 0.7362], ["O", 0.278, 0.8056, 0.3414], ["O", 0.907, 0.5421, 0.5063], ["O", 0.2458, 0.2795, 0.8356], ["O", 0.8048, 0.1604, 0.0786], ["Ta", 0.0237, 0.0152, 0.2804], ["Ta", 0.3657, 0.2393, 0.9387], ["Nb", 0.3792, 0.4203, 0.5258], ["O", 0.5857, 0.062, 0.8587], ["O", 0.9265, 0.0332, 0.8189], ["O", 0.0994, 0.4679, 0.7903], ["O", 0.8838, 0.9166, 0.2848], ["O", 0.7245, 0.8947, 0.1249]]}, "structure_after_r2scan": {"lattice_angstrom": [[12.065, -0.137, 0.257], [-0.137, 11.297, -0.16], [0.257, -0.16, 12.102]], "sites_fractional": [["O", 0.287, 0.6125, 0.2218], ["Nb", 0.5537, 0.384, 0.1325], ["Ta", 0.8972, 0.176, 0.7993], ["Nb", 0.9202, 0.637, 0.376], ["O", 0.5483, 0.8943, 0.7158], ["O", 0.3247, 0.1286, 0.0075], ["O", 0.1579, 0.5545, 0.0338], ["Nb", 0.2056, 0.0404, 0.0691], ["Nb", 0.2786, 0.8071, 0.9445], ["O", 0.4568, 0.3365, 0.4329], ["O", 0.8247, 0.3099, 0.4706], ["O", 0.0073, 0.6955, 0.8188], ["Ta", 0.5857, 0.9204, 0.1873], ["Ta", 0.6265, 0.4706, 0.6916], ["O", 0.0468, 0.0044, 0.4261], ["O", 0.8614, 0.2439, 0.6582], ["O", 0.1755, 0.9348, 0.9429], ["O", 0.2667, 0.3226, 0.6106], ["Ta", 0.6148, 0.2196, 0.7811], ["O", 0.4226, 0.9259, 0.2511], ["Ta", 0.1475, 0.3161, 0.7221], ["Nb", 0.667, 0.799, 0.6934], ["O", 0.5217, 0.7484, 0.195], ["O", 0.6696, 0.8301, 0.8621], ["O", 0.2801, 0.8766, 0.1021], ["O", 0.6108, 0.4075, 0.825], ["O", 0.1853, 0.0508, 0.2312], ["O", 0.3945, 0.8653, 0.8603], ["O", 0.4389, 0.2853, 0.2127], ["Ta", 0.8937, 0.3979, 0.5817], ["O", 0.9581, 0.2453, 0.9248], ["O", 0.6292, 0.1759, 0.4351], ["Ta", 0.883, 0.8663, 0.1075], ["O", 0.0472, 0.8917, 0.6738], ["O", 0.5225, 0.9161, 0.0412], ["O", 0.3689, 0.4594, 0.9243], ["Nb", 0.5475, 0.9238, 0.8842], ["O", 0.2029, 0.6901, 0.8707], ["O", 0.1551, 0.7262, 0.5007], ["O", 0.2783, 0.3485, 0.0785], ["O", 0.618, 0.6431, 0.6892], ["Ta", 0.524, 0.2098, 0.3141], ["O", 0.4565, 0.5076, 0.1351], ["O", 0.5168, 0.2975, 0.0063], ["O", 0.8794, 0.706, 0.1323], ["Nb", 0.3647, 0.9537, 0.4098], ["O", 0.7843, 0.7127, 0.3648], ["O", 0.2298, 0.9472, 0.5075], ["Nb", 0.737, 0.1726, 0.5332], ["O", 0.7529, 0.2306, 0.8508], ["O", 0.9358, 0.5396, 0.9803], ["O", 0.9149, 0.8586, 0.9537], ["O", 0.0431, 0.3856, 0.6156], ["O", 0.0759, 0.627, 0.3182], ["O", 0.8782, 0.3529, 0.1124], ["O", 0.4097, 0.1128, 0.3906], ["O", 0.6949, 0.4932, 0.095], ["O", 0.9798, 0.1742, 0.2426], ["Nb", 0.0725, 0.5782, 0.9065], ["O", 0.0365, 0.9265, 0.1389], ["O", 0.7878, 0.4802, 0.6719], ["O", 0.6336, 0.3119, 0.6315], ["O", 0.6569, 0.9052, 0.3328], ["O", 0.5794, 0.0855, 0.2166], ["Ta", 0.9441, 0.8454, 0.7967], ["Ta", 0.2169, 0.6439, 0.3732], ["Ta", 0.7823, 0.8801, 0.4076], ["O", 0.0979, 0.1511, 0.0515], ["O", 0.8124, 0.0397, 0.4793], ["Nb", 0.0875, 0.8777, 0.5239], ["O", 0.6343, 0.3268, 0.2533], ["O", 0.8289, 0.7852, 0.723], ["Nb", 0.3726, 0.7669, 0.1851], ["O", 0.456, 0.2379, 0.807], ["Nb", 0.843, 0.5157, 0.1141], ["O", 0.7171, 0.8386, 0.5496], ["Nb", 0.9456, 0.2019, 0.0819], ["O", 0.2917, 0.5272, 0.4516], ["O", 0.9557, 0.7981, 0.4508], ["Ta", 0.3085, 0.5074, 0.0648], ["O", 0.4745, 0.4792, 0.6266], ["O", 0.4624, 0.8934, 0.4869], ["O", 0.8779, 0.5246, 0.2651], ["O", 0.3585, 0.6903, 0.0339], ["O", 0.6681, 0.1081, 0.6674], ["O", 0.0543, 0.1866, 0.7299], ["O", 0.2922, 0.7904, 0.3392], ["O", 0.9193, 0.5408, 0.4942], ["O", 0.2406, 0.2755, 0.8387], ["O", 0.8615, 0.0725, 0.0732], ["Ta", 0.0307, 0.0273, 0.2749], ["Ta", 0.364, 0.2833, 0.9347], ["Nb", 0.3737, 0.416, 0.531], ["O", 0.5865, 0.0798, 0.8722], ["O", 0.8912, 0.0144, 0.7982], ["O", 0.1035, 0.4527, 0.811], ["O", 0.8838, 0.9295, 0.2778], ["O", 0.7268, 0.8885, 0.1195]]}, "notes_on_the_results": {"why_null": "Values of dielectric_dependent_pbe0_with_vibrations that aren't known to be sound are left out."}, "run_times": ["r²SCAN and HSE06 on the channel's crystal in our DFT code (8 atoms): 26 s on 16 vCPUs (Intel Xeon).", "melt and quench of the insulator on the channel with PET-MAD, 10 runs (216 atoms): 1,036 to 6,922 s each on 16 vCPUs (AMD EPYC).", "r²SCAN relaxation of the stack in our DFT code, 10 runs (216 atoms): 163 to 424 s each on 16 vCPUs (AMD EPYC, Intel Xeon).", "melt, quench and vibrations of the glass with PET-MAD, on its energy's gradient, 6 runs (98 atoms): 2,170 to 2,388 s each on 4 vCPUs (Intel Xeon).", "r²SCAN relaxation of the glass in our DFT code, 6 runs (98 atoms): 150 to 991 s each on 16 vCPUs (AMD EPYC, Intel Xeon).", "levels of the glass in our DFT code, once with HSE06 and twice with dielectric-dependent PBE0, 6 runs (98 atoms): 234 to 386 s each on 16 vCPUs (AMD EPYC)."]}